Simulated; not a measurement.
{"formula": "YPt4In6", "space_group": "I-42m", "property": "optical response and colour of a metal", "method": {"name": "r²SCAN", "program": "dft", "known_error": "In our tests on 21 metals, its reflectance near 633 nm missed the measured one by 4 percentage points in the median, but by 19 to 28 in copper, TiN and AuAl₂, and in an earlier test by 38 in VN."}, "notes": ["The spectrum is that of independent particles, without local fields or spin–orbit coupling. The free electrons' damping isn't calculated, but taken as 0.1 eV. The transitions between bands are smeared by 0.1 eV, and their lifetimes, which would smooth peaks and dips, are left out.", "A reflectance is a flat surface's at normal incidence, and the colour is that of its mirror reflection in daylight. They and ε are means over polarisations. The film is free-standing and has that mean ε, and the sunlight is AM1.5G. The sphere is far smaller than the wavelength, and a value for a range is a mean over photon energy. The dip is the lowest clear local minimum from 390 to 750 nm, and its place is only rough.", "The lowest plasmon is taken as the first energy at which ε₁ rises through zero with an ε₂ under 2, or under 5 if that zero is sharp. The strongest peak of energy loss can lie far higher. Over 8 eV ε₁ often grazes zero, so the plasmon can be many eV wide, and another zero could have counted. Its energy hasn't been tested against measurement."], "structure": {"cell": {"a": 6.985, "c": 9.939}, "sites": [["Y", "2a", 0, 0, 0], ["Pt", "8i", 0.1868, 0.1868, 0.4278], ["In", "4c", 0, 0.5, 0], ["In", "8i", 0.166, 0.166, 0.7063]], "relaxed_in": "r²SCAN", "starting_structure": "a guess, made by putting other elements into a known structure and scaling its cell"}, "values": {"unscreened_plasma_energy_of_free_electrons_eV": 2.9, "least_unscreened_plasma_energy_over_polarisations_eV": 2.54, "polarisation_of_plasmon_and_onset": "across c", "lowest_plasmon_eV": 11.94, "interband_onset_eV": null, "reflectance_percent": {"450 nm": 57, "550 nm": 55, "633 nm": 48, "650 nm": 46}, "permittivity_at_633_nm": {"ε1": 17, "ε2": 18}, "dip_in_reflectance": {"wavelength_nm": 700, "reflectance_percent": 43}, "interband_ε2": {"0.5 eV": 8.5, "0.75 eV": 13, "1 eV": 14, "1.25 eV": 24, "1.5 eV": 24, "2 eV": 19, "3 eV": 18, "5 eV": 6.8}, "colour_CIELAB": {"L*": 79, "a*": -5, "b*": -3, "C*": 6}, "sunlight_absorbed_by_an_opaque_piece_percent": 49, "daylight_through_a_10_nm_film_percent": 16, "width_of_hyperbolic_range_eV": 0.0, "absorption_of_a_small_sphere_in_water_um2_per_um3": {"400 to 700 nm": 10, "700 to 1350 nm": 4.1}, "mean_interband_ε2_from_800_to_2500_nm": 18}, "ground_state": {"method": "r²SCAN", "program": "dft", "energy_above_hull_meV_per_atom": 53, "magnetic_order": "none"}, "notes_on_the_results": {"notes": ["The free electrons' plasma energy is 2.90 eV (3.1 across c and 2.5 along c). The plasmon is given for light polarised across c, where the crystal conducts best. That polarisation's ε₁ first rises through zero at 0.60 eV, but with an ε₂ of 10 that is too damped to count as a plasmon. The lowest zero that is sharp, or has little loss, is the plasmon at 11.94 eV.", "Up to 8 eV, the mean ε₂ of the transitions between bands has local peaks of 31 at 1.4 eV and 31 at 2.4 eV. For light polarised across c, the ε₂ of the transitions between bands is already over 1 at 0.3 eV, the lowest energy that is looked at, so no onset is given. A clear window, in which it stays under 1 just above the plasmon, is looked for only where the plasmon lies under 5 eV.", "At 633 nm, depending on the polarisation, it reflects 48% across c and 46% along c, a contrast of 2 points.", "Between 0.5 and 5 eV, a small sphere of it in water absorbs with its most prominent peak at 1.64 eV, where its cross-section for each volume is 7.3 μm² per μm³ and ε is 5.3 + 18i for the polarisation that absorbs most. By 5 eV that cross-section has risen further, to 76. The sphere's plasmon needs ε₁ near −3.5 and a small ε₂.", "From 0.42 eV to 0.59 eV, ε₁ is negative for one polarisation and positive for another, and that is the widest of several such stretches. But to count as hyperbolic it has to be larger in size than ε₂ in both, and no such range is 0.05 eV wide. Within that stretch it comes nearest at 0.53 eV, where ε is −8.7 + 12i across c and 14 + 19i along c."]}, "run_times": {"this_property": ["r²SCAN single point with independent-particle optics (11 atoms, 245 k-points, 176 bands, k·p interpolation between the k-points): 2.2 min on 4 vCPUs (AMD EPYC)."]}}